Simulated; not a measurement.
{"what": "The passage of one Cr atom through monolayer 1H-MoS₂ with two neighbouring S vacancies in the upper face.", "series": ["Metals through monolayer 1H-MoS₂ with two neighbouring S vacancies in the upper face (the metal changes)", "Cr through openings in monolayer 1H-MoS₂ (the opening changes)"], "method": "Plane-wave PAW DFT in our DFT code, with a smooth cutoff about 480 eV, Gaussian smearing of 0.01 eV, a dipole correction and a search for lower electronic states at each minimum and top. Structures, and every value that names no other method, are from r²SCAN+rVV10 on Γ alone, at its own lattice constant. The values of HSE06+rVV10, rev-vdW-DF2, RPBE are single points at those structures, and not their own minima or saddles. HSE06's rVV10 has our DFT code's own fitted damping. RPBE has no dispersion. Each value under energies includes the change that r²SCAN+rVV10 gave on a Γ-centred 3×3 k-mesh. The periodic cell is neutral, with one guest, and the sheet free-standing, with no substrate, metal film or field. Energies are static, with no zero-point or thermal terms, and with collinear spin and no spin–orbit coupling.", "search": "The learned potential PET-MAD-S 1.6 proposed the structures: it dropped the atom on up to ten spots of each face (or of one, where they're alike) and put it at 16 random places in the sheet, all within 2.3 Å of the defect's middle, and relaxed 14 ways through, of which 1 had its minima relaxed in DFT. The minima and tops given here were then relaxed in r²SCAN+rVV10, with every atom free and the cell fixed, the tops by a climbing elastic band. The atom was also dropped into the widest channel in r²SCAN+rVV10 itself. The path is the lowest over all those hops, which may be joined through copies by symmetry. Hops that looked far lower than the highest weren't climbed. No path was tried on which the atom stays behind in place of one of the sheet's, so a lower route may exist. The landings and the path were chosen on the coarser k-mesh. In choosing the deepest minimum, one more within 0.15 eV of the lowest was also compared on the finer one.", "lab_check": "The barriers are unchecked, as we found no measured one for a metal's passage through a known opening. Against related measurements, mostly on supported sheets or bulk crystals, r²SCAN+rVV10 missed two of our marks. Taking a top under the free atom's energy plus 0.3 eV as passable, it gave 4 of 5 reported outcomes (3 of them inferred with DFT's help), but not the only one that was blocked, Au at bilayer silica. For K on graphene it gave a binding 46% (0.46 eV) stronger, and a height just over 7% lower, than those on graphite, against marks of 25% and 7%. It met our marks on 6 bond lengths in graphene's holes (1.2% off on average; 4 are EXAFS fits of N-doped carbon powders) and on adatoms' sites and magnetism (5 of 6 right, but not Co's site).", "known_errors": "The search can miss a lower path or minimum. A second one, with other random starts and twice the effort, moved 5 of 58 random cases' barriers by over 0.1 eV: one down by 0.4 eV (53%), and four up by 8 to 14%. Another learned potential led DFT to a barrier over 0.1 eV lower in 2 of 27 (by 4 to 5%), and to such a deeper minimum in 1 of 28 (by 7% of its binding). Cells about twice as large moved 10 barriers by 0.05 eV on average (1.5% of their mean, but 45% of the smallest), and their binding energies by up to 7%, though the cases that depend most on the k-mesh weren't among them. In 4 cases VASP, on the same structures, differed by up to 0.02 eV in the barrier (at most 8%) and up to 0.13 eV in the binding energy (29% of that one).", "definitions": "A minimum counts if the guest has pulled none of the sheet's atoms from its place and lies within 3.1 Å of the defect's axis, or else only where no other was found. A landing is the lowest such one that an atom dropped from that side relaxed into, which can lie within the sheet, or at which the proposed paths stopped at over 2.1 Å from the middle on that side, if the way from there has the same top. A barrier is the path's top over that landing, so it leaves out the energy to get away again afterwards. The binding energy is the free atom's and the empty sheet's, less that of the deepest minimum that counts, which needn't lie on the path. A height is over the sheet's middle plane, as that lies about the atom. The solid metal is antiferromagnetic bcc Cr.", "empty_sheet": {"cell": "Mo27S52", "unstrained_lattice_constant_A": 3.172, "faces_are_alike": false, "widest_straight_channel_radius_to_the_nuclei_A": 1.65, "cell_moment_muB": {"r²SCAN+rVV10": 0.0, "HSE06+rVV10": 0.0, "rev-vdW-DF2": 0.0, "RPBE": 0.0}, "highest_filled_and_lowest_empty_level_from_the_upper_vacuum_eV": {"r²SCAN+rVV10": [-6.02, -4.98], "HSE06+rVV10": [-6.29, -4.82]}, "about": "This is the lowest form that was found from starts near the plain cut. One whose atoms have hopped to other sites could be lower.", "largest_move_as_the_opening_relaxed_A": 0.29}, "free_atom_moment_muB": {"r²SCAN+rVV10": 6.0, "HSE06+rVV10": 6.0, "rev-vdW-DF2": 6.0, "RPBE": 6.0}, "outcome": "In r²SCAN+rVV10 the cell's moment is 4 μB at the upper landing and 2 at the top, so the barrier assumes that the spin changes freely on the way.", "energies": {"barrier_from_above_eV": {"r²SCAN+rVV10": 3.12, "HSE06+rVV10": 3.69, "rev-vdW-DF2": 2.46, "RPBE": 2.89}, "barrier_from_below_eV": {"r²SCAN+rVV10": 2.26, "HSE06+rVV10": 2.81, "rev-vdW-DF2": 1.52, "RPBE": 1.96}, "binding_energy_eV": {"r²SCAN+rVV10": 2.94, "HSE06+rVV10": 2.95, "rev-vdW-DF2": 2.99, "RPBE": 2.41}, "top_over_the_free_atom_eV": {"r²SCAN+rVV10": 0.18, "HSE06+rVV10": 0.73, "rev-vdW-DF2": -0.53, "RPBE": 0.47}, "deepest_minimum_over_the_solid_metal_eV": {"r²SCAN+rVV10": 0.8}, "top_over_the_solid_metal_eV": {"r²SCAN+rVV10": 3.93}, "deepest_minimum_over_an_adatom_on_the_perfect_sheet_eV": {"r²SCAN+rVV10": -1.57, "HSE06+rVV10": -1.74, "rev-vdW-DF2": -1.61, "RPBE": -1.58}, "top_over_an_adatom_on_the_perfect_sheet_eV": {"r²SCAN+rVV10": 1.55, "HSE06+rVV10": 1.95, "rev-vdW-DF2": 0.85, "RPBE": 1.31}}, "agreement": {"barrier_from_above": "The 4 functionals span 1.23 eV (39% of r²SCAN+rVV10's value), and agree on the sign.", "binding_energy": "The 4 functionals span 0.58 eV (20% of r²SCAN+rVV10's value), and agree on the sign.", "top_over_the_free_atom": "The 4 functionals span 1.26 eV (700% of r²SCAN+rVV10's value), and differ in sign."}, "rates": {"about": "log₁₀ of the passages a second of an atom at the upper landing, by Arrhenius's law with an assumed, and not calculated, attempt frequency of 10¹³ per second. It leaves out getting away on the far side, and the atom's leaving by easier ways.", "at_100_C": {"r²SCAN+rVV10": -29.1, "HSE06+rVV10": -36.8, "rev-vdW-DF2": -20.2, "RPBE": -26.0, "spread_in_decades": 16.6}, "at_400_C": {"r²SCAN+rVV10": -10.4, "HSE06+rVV10": -14.6, "rev-vdW-DF2": -5.4, "RPBE": -8.6, "spread_in_decades": 9.2}}, "landing_from_above": {"height_A": 2.06, "nearest_neighbours_A": {"S": [2.56], "Mo": [2.61, 2.75, 3.06]}, "guest_hirshfeld_moment_muB": 4.04, "guest_bader_charge_e": 0.73, "largest_move_of_a_sheet_atom_A": 0.18, "cell_moment_muB": {"r²SCAN+rVV10": 4.0, "HSE06+rVV10": 4.0, "rev-vdW-DF2": 4.0, "RPBE": 4.0}, "highest_filled_and_lowest_empty_level_from_the_upper_vacuum_eV": {"r²SCAN+rVV10": [-5.41, -4.82], "HSE06+rVV10": [-5.77, -4.61]}}, "landing_from_below": {"height_A": -2.94, "nearest_neighbours_A": {"S": [2.36, 2.37, 2.38], "Mo": [2.89]}, "guest_hirshfeld_moment_muB": 4.24, "guest_bader_charge_e": 0.96, "largest_move_of_a_sheet_atom_A": 0.12, "cell_moment_muB": {"r²SCAN+rVV10": 4.0, "HSE06+rVV10": 4.0, "rev-vdW-DF2": 4.0, "RPBE": 4.0}, "highest_filled_and_lowest_empty_level_from_the_upper_vacuum_eV": {"r²SCAN+rVV10": [-5.39, -4.93], "HSE06+rVV10": [-5.78, -4.8]}}, "top_of_the_path": {"height_A": 0.45, "nearest_neighbours_A": {"Mo": [2.22, 2.33, 2.61, 2.97], "S": [2.31, 2.42, 2.46]}, "guest_hirshfeld_moment_muB": 1.79, "guest_bader_charge_e": 0.67, "sheet_bonds_opened": ["Mo–S from 2.35 to 3.21 Å"], "largest_move_of_a_sheet_atom_A": 0.96, "cell_moment_muB": {"r²SCAN+rVV10": 2.0, "HSE06+rVV10": 2.0, "rev-vdW-DF2": 2.0, "RPBE": 2.0}, "highest_filled_and_lowest_empty_level_from_the_upper_vacuum_eV": {"r²SCAN+rVV10": [-5.74, -5.22], "HSE06+rVV10": [-6.07, -5.11]}, "energy_of_bending_the_sheet_alone_eV": 3.58}, "path": {"about": "From above to below, in r²SCAN+rVV10, without the finer mesh. Energies count from the landing from above, and the images' include the smearing's entropy.", "steps": [{"minimum_eV": 0.0, "height_A": 2.06, "nearest_neighbours_A": {"S": [2.56], "Mo": [2.61, 2.75, 3.06]}}, {"hop": "climbed", "top_eV": 3.12, "images_height_A": [2.06, 2.09, 1.57, 1.06, 0.45, 0.16, -0.2, -0.5, -0.56], "images_eV": [0.0, 0.01, 0.77, 1.91, 3.12, 3.07, 2.36, 1.64, 1.7], "images_cell_moment_muB": [4.0, 4.0, 4.0, 0.0, 2.0, 2.0, 2.0, 2.0, 2.0], "its_dips_relaxed": [{"minimum_eV": 1.64, "height_A": -0.51, "nearest_neighbours_A": {"S": [2.21, 2.24, 2.37, 2.41], "Mo": [2.36, 2.75, 2.83, 3.09]}}]}, {"minimum_eV": 1.7, "height_A": -0.56, "nearest_neighbours_A": {"S": [2.21, 2.24, 2.38, 2.4], "Mo": [2.32, 2.7, 2.83, 3.0]}}, {"hop": "climbed", "top_eV": 2.51, "images_height_A": [-0.56, -0.59, -1.06, -1.54, -2.02, -2.63, -2.99], "images_eV": [1.7, 1.68, 2.13, 2.2, 2.51, 1.49, 0.96], "images_cell_moment_muB": [2.0, 2.0, 2.0, 2.0, 2.0, 4.0, 4.0]}, {"minimum_eV": 0.96, "height_A": -2.99, "nearest_neighbours_A": {"S": [2.37, 2.37, 2.37], "Mo": [2.95]}}, {"hop": "climbed", "top_eV": 1.24, "images_height_A": [-2.99, -3.17, -3.23, -3.03, -3.11, -3.11, -2.94], "images_eV": [0.96, 1.14, 1.24, 1.1, 1.19, 1.13, 0.87], "images_cell_moment_muB": [4.0, 4.0, 4.0, 4.0, 4.0, 4.0, 4.0], "its_dips_relaxed": [{"minimum_eV": 1.08, "height_A": -2.96, "nearest_neighbours_A": {"S": [2.35, 2.37, 2.37]}}]}, {"minimum_eV": 0.87, "height_A": -2.94, "nearest_neighbours_A": {"S": [2.36, 2.37, 2.38], "Mo": [2.89]}}], "crosses_this_far_from_the_axis_A": 1.8}, "structures": {"about": "Cartesian positions in Å, from r²SCAN+rVV10, of the guest and of 24 of the sheet's atoms about its way.", "cell": [[14.276, 8.242, 0.0], [-14.276, 8.242, 0.0], [0.0, 0.0, 17.0]], "empty": ["Mo 3.93 -3.19 -0.04", "Mo 2.29 -0.49 -0.14", "S 3.82 -1.36 1.50", "S 3.97 -1.36 -1.61", "S -3.85 1.38 1.53", "S -3.96 1.39 -1.58", "Mo -0.72 -0.41 -0.17", "S 0.77 -1.40 -1.71", "Mo -2.32 2.27 -0.09", "S -0.82 1.36 -1.71", "Mo 0.72 2.22 -0.14", "S 2.13 1.23 1.49", "S 2.38 1.37 -1.64", "S 0.73 3.99 1.50", "Mo -2.32 -3.16 -0.01", "S -0.73 -4.03 1.53", "S -0.78 -4.13 -1.58", "Mo 0.80 -3.15 -0.09", "S 2.34 -4.04 1.52", "S 2.36 -4.14 -1.60", "S -3.90 -4.07 1.58", "Mo -3.89 -0.43 -0.01", "S -2.17 -1.25 1.49", "S -2.34 -1.35 -1.62"], "landing_from_above": ["Cr 0.55 -0.80 1.88", "Mo 3.95 -3.20 -0.04", "Mo 2.35 -0.48 -0.18", "S 3.85 -1.37 1.49", "S 4.01 -1.38 -1.63", "S -3.84 1.38 1.51", "S -3.98 1.39 -1.61", "Mo -0.81 -0.42 -0.32", "S 0.80 -1.38 -1.76", "Mo -2.33 2.26 -0.14", "S -0.80 1.43 -1.78", "Mo 0.72 2.22 -0.13", "S 2.12 1.19 1.53", "S 2.38 1.41 -1.63", "S 0.72 3.99 1.50", "Mo -2.34 -3.16 -0.02", "S -0.73 -4.00 1.53", "S -0.78 -4.12 -1.58", "Mo 0.80 -3.12 -0.09", "S 2.34 -4.02 1.52", "S 2.37 -4.14 -1.59", "S -3.90 -4.07 1.58", "Mo -3.91 -0.44 -0.03", "S -2.14 -1.24 1.47", "S -2.44 -1.41 -1.70"], "landing_from_below": ["Cr 2.40 -0.44 -3.09", "Mo 3.93 -3.22 -0.05", "Mo 2.25 -0.41 -0.20", "S 3.78 -1.34 1.43", "S 4.02 -1.41 -1.65", "S -3.84 1.38 1.55", "S -3.96 1.39 -1.56", "Mo -0.72 -0.43 -0.16", "S 0.72 -1.44 -1.74", "Mo -2.31 2.27 -0.07", "S -0.83 1.36 -1.70", "Mo 0.72 2.27 -0.17", "S 2.13 1.26 1.46", "S 2.37 1.48 -1.70", "S 0.73 4.00 1.50", "Mo -2.32 -3.17 -0.01", "S -0.72 -4.04 1.53", "S -0.81 -4.17 -1.60", "Mo 0.79 -3.21 -0.14", "S 2.33 -4.05 1.50", "S 2.39 -4.18 -1.62", "S -3.90 -4.08 1.59", "Mo -3.89 -0.43 0.00", "S -2.16 -1.26 1.50", "S -2.35 -1.36 -1.61"], "top_of_the_path": ["Cr -0.32 -1.75 0.52", "Mo 4.00 -3.26 -0.08", "Mo 2.31 -0.52 -0.08", "S 3.84 -1.44 1.50", "S 3.95 -1.38 -1.60", "S -3.87 1.46 1.54", "S -4.02 1.38 -1.59", "Mo -1.09 0.33 0.32", "S 0.77 -1.54 -1.51", "Mo -2.43 2.44 -0.16", "S -0.85 1.49 -1.70", "Mo 0.73 2.32 -0.16", "S 2.16 1.26 1.49", "S 2.36 1.33 -1.62", "S 0.72 4.05 1.48", "Mo -2.42 -3.23 0.07", "S -0.62 -3.97 1.53", "S -0.85 -4.19 -1.61", "Mo 1.03 -3.49 -0.25", "S 2.46 -4.21 1.46", "S 2.59 -4.31 -1.77", "S -3.96 -4.13 1.64", "Mo -3.97 -0.42 0.08", "S -2.33 -1.25 1.79", "S -2.21 -1.25 -1.27"]}, "run_times": ["relaxation with r²SCAN+rVV10 in our DFT code (3 atoms): 6 s on 8 vCPUs (AMD EPYC).", "starting structures, relaxed by the learned potential PET-MAD-S 1.6 (79 atoms): 52 s on 4 vCPUs (AMD EPYC).", "r²SCAN+rVV10 relaxations in our DFT code, with searches for lower electronic states, 31 runs (79 to 80 atoms): 93 to 1,188 s each on 16 vCPUs (AMD EPYC, Intel Xeon).", "a search for resting places and paths, by the learned potential PET-MAD-S 1.6 (80 atoms): 1,991 s on 8 vCPUs (AMD EPYC).", "r²SCAN+rVV10 climbing elastic band in our DFT code, with a search for lower electronic states at its top, 3 runs (80 atoms): 1,070 to 1,959 s each on 16 vCPUs (AMD EPYC, Intel Xeon).", "single points in our DFT code, with searches for lower electronic states, by r²SCAN+rVV10, rev-vdW-DF2, RPBE, 6 runs (1 to 80 atoms): 35 to 1,152 s each on 16 vCPUs (AMD EPYC, Intel Xeon 6975P-C).", "HSE06+rVV10 single point in our DFT code, started from r²SCAN+rVV10's, with searches for lower electronic states, 5 runs (1 to 80 atoms): 17 to 45 s each on one H200.", "single points in our DFT code, with searches for lower electronic states, by r²SCAN+rVV10 (79 atoms): 307 s on 16 vCPUs (AMD EPYC).", "r²SCAN+rVV10 relaxation of the solid metal in our DFT code (2 atoms): 10 s on 8 vCPUs (AMD EPYC)."]}